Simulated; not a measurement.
{"formula": "SrCeN2", "space_group": "R-3m", "property": "spin–orbit splittings at the band edges", "method": {"name": "r²SCAN with spin–orbit coupling", "program": "dft", "known_error": "In our tests on 11 semiconductors with no atom heavier than tellurium, r²SCAN's split-off energies were typically 5% under the measured ones (in Carrier and Wei, arXiv:cond-mat/0403409), while its gaps are usually too narrow, and its spin splittings have had only one test against measurement (Sakano et al., arXiv:1205.3005)."}, "notes": ["The bands, and so the gap, were made self-consistent with spin–orbit coupling, with no atom moved.", "The crystal has an inversion, which with time reversal keeps every level twofold, so no band's spins are split.", "Coordinates of k are in the reciprocal axes of the conventional cell.", "The remaining notes are on the crystal's structure and ground state.", "The gap in r²SCAN is typically 20 to 30% too narrow, by our tests."], "values": {"r²SCAN_gap_without_the_coupling_eV": 1.42, "r²SCAN_gap_with_the_coupling_eV": 1.3, "valence_top_at": "zone-boundary point k = (0, 0.5, 1)", "conduction_bottom_at": "zone-boundary point k = (0, 0, 1.5)", "valence_spin_splitting_meV": 0, "valence_spin_splitting_coefficient_α_eV_Å": 0, "conduction_spin_splitting_meV": 0, "conduction_spin_splitting_coefficient_α_eV_Å": 0}, "structure": {"cell": {"a": 3.638, "c": 17.948}, "sites": [["Sr", "3a", 0, 0, 0], ["Ce", "3b", 0, 0, 0.5], ["N", "6c", 0, 0, 0.2357]], "relaxed_in": "r²SCAN", "starting_structure": "a measured one from the Crystallography Open Database"}, "ground_state": {"method": "r²SCAN", "program": "dft", "energy_above_hull_meV_per_atom": 0, "magnetic_order": "none"}, "notes_on_the_results": {"notes": ["Without the coupling, neither edge is a threefold level that lies clear of the other bands, so no split-off energy is given."]}, "run_times": {"this_property": ["r²SCAN+SOC single point with band energies (4 atoms, 196 k-points, with a search for the band edges over many further k-points): 22 s on 4 vCPUs (AMD EPYC)."]}}